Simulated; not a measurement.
{"formula": "CuCoCl3", "space_group": "C2/m", "property": "effective masses", "method": {"name": "r²SCAN+U+rVV10 without spin–orbit coupling or phonons, as the bare bands' conductivity masses, averaged over each edge's carriers at 300 K", "program": "The DFT code and BoltzTraP2 26.3.1"}, "notes": ["The layers lie in the ab plane.", "A carrier's mass is the harmonic mean over directions.", "The distance to the next band is the least at one k-point, among the states within 0.1 eV of the edge.", "The masses are averaged over magnetic domains.", "The moments are held in their order, which a real crystal may have lost at 300 K. Another order, even of nearly the same energy, can halve or double a heavy mass.", "Values are capped at 50 mₑ. A heavier mass is only rough, and the interpolation's noise can make it far too light.", "These masses can depend strongly on the U, and with the same U two codes differed by a quarter in one of our tests. Real carriers in such a crystal may hop as small polarons, which are left out.", "The remaining notes are on the crystal's structure and ground state.", "r²SCAN binds monovalent Cu in halides too weakly against divalent Cu and the metal, by 0.3 to 0.5 eV for each Cu atom in our tests against measurement. So it makes the real CuCl, CuBr and CuI unstable, and halides with less Cu too stable.", "In our tests on five chlorides and bromides, the gap in r²SCAN with a U was up to 1.5 eV too narrow.", "r²SCAN+U+rVV10 can choose the wrong magnetic order, or give one to a crystal that really has none."], "caution": "Some of these results are doubtful; see the notes after them.", "values": {"electron_mass_mₑ": 11, "electron_masses_by_direction_mₑ": {"along b": 7.8, "at 10° from [10−1]": 9.9, "at 20° from the normal to the ab plane": 30}, "electron_mass_within_layers_mₑ": 9.1, "electron_density_of_states_mass_mₑ": 8.6, "effective_density_of_conduction_states_at_300_K_per_cm3": 6.3e+20, "distance_to_the_next_conduction_band_of_its_spin_eV": 0.0, "hole_mass_mₑ": 3.4, "hole_masses_by_direction_mₑ": {"along b": 1.6, "along a": 4.0, "normal to the ab plane": "over 50"}, "hole_mass_within_layers_mₑ": 2.3, "hole_density_of_states_mass_mₑ": 6.8, "effective_density_of_valence_states_at_300_K_per_cm3": 4.4e+20, "distance_to_the_next_valence_band_of_its_spin_eV": 0.0}, "structure": {"cell": {"a": 13.843, "b": 3.706, "c": 8.926, "beta": 98.21}, "sites": [["Cu", "4i", 0.1392, 0, 0.256], ["Co", "4i", 0.3906, 0, 0.1768], ["Cl", "4i", 0.1334, 0, 0.9797], ["Cl", "4i", 0.2946, 0, 0.3555], ["Cl", "4i", 0.4521, 0, 0.7052]], "relaxed_in": "r²SCAN+U+rVV10 (U = 2.3 eV on Co)", "starting_structure": "a calculated one from the Alexandria database"}, "ground_state": {"method": "r²SCAN+U+rVV10", "program": "dft", "energy_above_hull_meV_per_atom": 88, "magnetic_order": "antiferromagnetic"}, "notes_on_the_results": {"notes": ["Holes: 1.58 mₑ along b, 4.01 along a and 470 normal to the ab plane, with a harmonic mean of 3.39. Within the layers the mass runs from 1.58 mₑ along b to 4.01 along a, with a harmonic mean of 2.27. Their density-of-states mass, with all bands and valleys, is 6.77 mₑ. At the edge's own wavevector, the next band of its spin lies 0.01 eV lower. Among the states within 0.1 eV of the edge, that vertical distance falls to zero.", "The gap of these bands, 1.21 eV, is well under HSE06's, 2.68, but HSE06 can overstate the gaps of such compounds, so either may be the nearer.", "The magnetic cell is twice as large as the crystal's primitive cell. That folds the bands, so the next band can be the same one, brought from another wavevector."], "on_the_method": {"known_error": "We have no test on magnets or on bands as narrow as its electrons' and holes', whose masses depend strongly on the functional and the U, and whose real carriers often hop as small polarons."}}, "run_times": {"this_property": ["r²SCAN+U+rVV10 single point with band energies, 6 runs (20 atoms, 120 k-points, spin-polarised): from 45 s (bands at 1 k-point) to 3.6 min (bands at 320 k-points) on 16 vCPUs, summing to 14 min.", "BoltzTraP2, band interpolation and Boltzmann transport (20 atoms, 22 bands, 595 irreducible k-points): 12 s on 4 vCPUs (Intel Xeon).", "Together these used 3.9 vCPU-hours."]}}